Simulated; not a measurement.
{"formula": "Ba2MoO5", "space_group": "I4mm", "property": "lattice thermal conductivity", "of": {"temperature_K": 600}, "method": {"name": "the phonons' Boltzmann equation by relaxation times, with three-phonon and isotope scattering, and wave-like tunnelling between branches, on forces from r²SCAN", "program": "The DFT code and phono3py 4.13, with our own scripts for the force constants", "known_error": "In our tests near 300 K, some in PBEsol, crystals that were too anharmonic for this method or had imaginary modes came out at 0.3 to 4 times the measured value."}, "notes": ["The crystal is taken as perfectly ordered, and any mixing of its elements on one kind of site, as in a solid solution, would usually lower the conductivity, and greatly if their masses differ widely.", "An element's sites are numbered in the order in which the structure lists them.", "Wavevectors q are in the reciprocal axes of the conventional cell.", "The remaining notes are on the crystal's structure and ground state.", "In a wide-gap oxide of Ti, V, Nb, Ta, Mo or W, the gap in r²SCAN is typically 0 to 15% below the measured edge of absorption, by our tests."], "caution": "Some of these results are doubtful; see the notes after them.", "values": {"conductivity_W_per_m_K": null}, "structure": {"cell": {"a": 6.161, "c": 7.734}, "sites": [["Ba", "4b", 0, 0.5, 0], ["Mo", "2a", 0, 0, 0.254], ["O", "2a", 0, 0, 0.4802], ["O", "8c", 0.2087, 0.2087, 0.1916]], "relaxed_in": "r²SCAN", "starting_structure": "a calculated one from the Alexandria database"}, "ground_state": {"method": "r²SCAN", "program": "dft", "energy_above_hull_meV_per_atom": 96, "magnetic_order": "none"}, "notes_on_the_results": {"notes": ["The conductivity isn't settled, since the fitted force constants give imaginary phonons, among them a long sound wave of 13i cm⁻¹ at q = (2/9, 0, 0) (in the Brillouin zone of I4mm), moving the atoms mostly perpendicular to c, with 64% of its kinetic energy on Ba, 21% on O (20% on O2) and 15% on Mo, so the crystal may be unstable at 0 K in this method, though the error from the fit or the k-points can be as large in a soft mode.", "With the imaginary modes simply left out, phono3py gives 0.67 W/(m K) at 600 K, as a mean over directions, with principal values from 0.55 to 0.73. That is by relaxation times and tunnelling, and without four-phonon scattering. It may be far off, and counts as no value. In our test in DFT, five real crystals with modes of up to 110i cm⁻¹ came out at 0.3 to 1.9 times their measured conductivities.", "Its harmonic spectrum, by frozen waves, leaves it unsettled whether any mode is imaginary. The lowest came out at 6i cm⁻¹ at q = (2/5, 0, 0).", "The remaining notes are on the crystal's structure and ground state.", "The crystal lies 96 meV per atom above another structure of this formula, one built by analogy with a form of Ba₂IrO₅, in space group Pna2_1."]}, "run_times": {"this_property": ["Drawing of randomly displaced supercells: 1 s on 4 vCPUs (AMD EPYC).", "r²SCAN single point, 142 runs: from 6 s (24 atoms, 4 k-points) to 23 s (40 atoms, 9 k-points) on 4 vCPUs (AMD EPYC), summing to 35 min.", "r²SCAN single point, 2 runs (40 atoms, 12 k-points): 9 to 11 s each on 16 vCPUs (AMD EPYC).", "r²SCAN DFPT permittivity and Born charges with their ground state (8 atoms, 75 k-points, further k-points of its own for the field's response): 13 s on 4 vCPUs (AMD EPYC).", "phono3py, harmonic phonons, after a fit of force constants to given forces (8 atoms, 1,134 q-points): 28 s on 16 vCPUs (AMD EPYC).", "phono3py, phonon Boltzmann transport by relaxation times with three-phonon scattering, after a fit of force constants to given forces (8 atoms, 1,134 q-points): 83 s on 16 vCPUs (AMD EPYC).", "Together these used 2.9 vCPU-hours."]}}